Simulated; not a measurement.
{"formula": "Sc4BS3", "space_group": "Cmmm", "property": "surface energy and work function", "of": {"face": "(1 1 0)", "termination": "half a plane of S, with 2 Sc at 1.63 Å beneath it as cut"}, "method": {"name": "r²SCAN on a slab", "program": "dft", "known_error": "In our r²SCAN tests, work functions were 0.2 eV too low on average and up to 0.7 (37 faces of 16 crystals), and five elements' mean surface energies within 21% of measurement; compounds' are untested."}, "notes": ["The surface stress is rough: in our test on one face of a metal, it went from 0.8 to 1.9 N/m with the mesh and the thickness.", "The cut leaves half of one plane on each side, and a face that ends in a whole plane can have very different values.", "The cut breaks 26.2 Sc–S (2.59 to 2.77 Å) bonds per nm², for the two new faces together.", "The slab is bare and stoichiometric. A learned potential (PET-OMat) chose its cut and starting positions, from which r²SCAN relaxed it. A reconstruction may have been missed, and no other thickness was tried."], "structure": {"cell": {"a": 7.364, "b": 10.317, "c": 3.617}, "sites": [["Sc", "4g", 0.2754, 0, 0], ["Sc", "4j", 0, 0.2687, 0.5], ["B", "2c", 0.5, 0, 0.5], ["S", "2d", 0, 0, 0.5], ["S", "4e", 0.25, 0.25, 0]], "relaxed_in": "r²SCAN", "starting_structure": "a calculated one from the Alexandria database", "slab": {"atoms": 48, "thickness_A": 18.0, "surface_cell": {"a": 6.34, "b": 7.23, "gamma": 90.0}}}, "values": {"surface_energy_J_per_m2": 1.43, "work_function_eV": 4.78, "tensile_surface_stress_averaged_over_directions_N_per_m": -0.2, "outer_atoms_move_out_from_slab_middle_A": {"S": {"least": -0.17, "greatest": -0.05}}}, "ground_state": {"method": "r²SCAN", "program": "dft", "energy_above_hull_meV_per_atom": 21, "magnetic_order": "none"}, "run_times": {"this_property": ["The learned potential PET-OMat, first guess at the structure, which DFT may not use (8 atoms): 12 s on 4 vCPUs (AMD EPYC).", "The learned potential PET-OMat, screening and relaxations of candidate slabs, 3 runs (at most 112 atoms): from 32 s (1 face) to 3.3 min (13 faces) on 16 vCPUs, summing to 4.5 min.", "r²SCAN relaxation in a fixed cell (32 atoms, 25 k-points, cell with vacuum, 4 steps): 53 s on 4 vCPUs (Intel Xeon 6975P-C).", "r²SCAN single point, 3 runs: from 34 s (8 atoms, 1,560 k-points) to 1.7 min (32 atoms, 64 k-points, cell with vacuum) on 4 vCPUs (Intel Xeon), summing to 3.1 min.", "r²SCAN relaxation in a fixed cell, 2 runs (cell with vacuum): 20 s (24 atoms, 50 k-points, 5 steps) and 92 s (48 atoms, 30 k-points, 4 steps) on 16 vCPUs.", "r²SCAN single point, 3 runs: from 19 s (24 atoms, 120 k-points, cell with vacuum) to 56 s (48 atoms, 72 k-points, cell with vacuum) on 16 vCPUs, summing to 1.7 min.", "Together these used 2.4 vCPU-hours.", "These runs were for 3 cuts of its faces together."]}}